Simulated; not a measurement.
{"formula": "Dy3Ni6Si2", "space_group": "Im-3m", "property": "electric field gradients and quadrupole couplings", "method": {"name": "r²SCAN", "program": "our DFT code", "known_error": "In our tests on 74 crystals, 83 quadrupole couplings of various elements lay typically 10% from the measured ones, and within 25% four times in five, though small ones can be far off."}, "notes": ["The gradients are for atoms at rest. Vzz is the tensor's principal value of largest size. A coupling is the size of eQVzz/h, for the isotope's tabulated quadrupole moment Q (Stone, IAEA, INDC(NDS)-0833, 2021).", "The gradient at Ni is less sure than the known error says. In our repeats of gradients over 0.3 × 10²¹ V/m² that passed our other checks, our DFT code's and VASP's sizes differed by over a quarter at 17 of 48 sites of Ni and 12 of 44 of Ir, against 4% of all others.", "In our tests on five metals of lanthanides with 4f in the core, each relaxed in both codes, our DFT code's and VASP's gradients at atoms other than the lanthanide and Pt differed by up to a quarter, and small ones and their asymmetries by more.", "Any hyperfine field from the 4f moments of Dy is left out.", "The remaining notes are on the crystal's structure and ground state.", "Dy is calculated as trivalent, with its 4f electrons held in the core, so their moment and levels are left out. Its PAW file is pslibrary's, regenerated with an added f projector that was set by agreement with VASP."], "caution": "Some of these results are doubtful; see the notes after them.", "structure": {"cell": {"a": 8.7}, "sites": [["Dy", "12e", 0.2872, 0, 0], ["Ni", "24h", 0, 0.3301, 0.3301], ["Si", "8c", 0.25, 0.25, 0.25]], "relaxed_in": "r²SCAN", "starting_structure": "a calculated one from the Materials Project"}, "values": {"sites": {"Dy": {"Vzz_1e21_V_per_m2": null}, "Ni": {"Vzz_1e21_V_per_m2": 1.89, "asymmetry": 0.26, "Vzz_axis": "along ⟨100⟩", "isotope": "61Ni", "quadrupole_coupling_size_MHz": 7.4, "highest_NQR_line_MHz": 3.74}, "Si": {"Vzz_1e21_V_per_m2": -0.6, "asymmetry": 0.0}}}, "ground_state": {"method": "r²SCAN", "program": "our DFT code", "energy_above_hull_meV_per_atom": 0, "magnetic_order_without_4f_moments": "none"}, "notes_on_the_results": {"notes": ["In 10²¹ V/m², Vzz comes out as +14.0 (asymmetry 0.00) at Dy. That isn't given as a value, since the 4f electrons are frozen as a round shell, which leaves out their own gradient.", "By Löwdin's projections, Ni's d orbitals hold 8.87 electrons, and dxy + dx²−y² − (dxz + dyz)/2 − dz² is +0.12, with z along the axis of Vzz. These counts move charge from anions to cations, so they compare only between sites with like neighbours, and to about 0.03 electron. A positive imbalance makes Vzz more positive, but uneven p orbitals, which aren't counted, often outweigh it.", "At Si, a coarser mesh of k-points may change the gradient by up to a quarter, or by 0.04 × 10²¹ V/m² where it is small."]}, "run_times": {"this_property": ["Our DFT code, r²SCAN single point with electric field gradients (22 atoms, 9×9×9 k-mesh): 17 s on 16 vCPUs (AMD EPYC).", "Our DFT code, r²SCAN single point with electric field gradients (22 atoms, 7×7×7 k-mesh): 28 s on 4 vCPUs (AMD EPYC).", "Our DFT code, r²SCAN single point (22 atoms, 7×7×7 k-mesh): 43 s on 4 vCPUs (AMD EPYC).", "Together these used 9.3 vCPU-minutes."]}}